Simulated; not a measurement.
{"material": "amorphous Si₁O₁.₂₂N₀.₅₂ on InGaAs₂", "family": "amorphous insulators on silicon, germanium and other cubic channels", "design": {"channel": "InGaAs2", "host": "Si", "guest": null, "share": 0.2, "nitrogen": 0.3}, "what": "one periodic stack of amorphous Si₁O₁.₂₂N₀.₅₂ and InGaAs₂(001), with two interfaces", "formula": "Ga24In24As40N36O82Si62", "method": "A stack is periodic, with two abrupt interfaces on InGaAs₂(001), and has no native oxide, interlayer, hydrogen or fixed charge. Both of the channel's faces end in Ga and In. The insulator has just enough extra anions to take the electrons of the faces' cut bonds. The channel is an unstrained, ordered cell of eight atoms, and not a random alloy. The insulator was melted and quenched between the faces by the learned potential PET-MAD, with every mass set to 25 u, under restraints that keep the channel whole, its back bonds free of anions, the anions apart and the film unpolarised. Then r²SCAN relaxed it for up to about eight steps at one k-point, with the channel's inner planes held, and lined up the two sides by the potentials at their atoms. The insulator's edges are medians over 6 cells of the glass alone, which PET-MAD quenched and r²SCAN relaxed. They are from PBE0 with 1/ε∞ of exact exchange, in one snapshot of PET-MAD's zero-point and 300 K vibrations. The channel's edges are HSE06's at r²SCAN's lattice, with the valence edge raised as spin–orbit coupling raises r²SCAN's. The code is our DFT code, but for the channel's lattice and spin–orbit shift and the glass's ε∞, which are VASP's.", "check_against_measurements": {"summary": "This method failed its check, against internal photoemission from one group on 12 channels and photoemission from seven groups on silicon. Between channels, a change in the insulator's conduction edge over the channel's valence edge was 0.68 eV off (root mean square), where 0.5 was allowed and predicting no change gives 0.70. A change of insulator was 0.69 eV off for electrons, against 0.64, and 0.87 for holes, against 0.92. Without silica, both were about twice as far off as predicting no change. Against internal photoemission, the conduction edges of insulators other than silica lay 0.5 eV too low on silicon, on average, and 0.5 eV too high on germanium. Barriers for holes were 0.7 eV too high on average, and Al₂O₃'s and HfO₂'s on silicon 0.9 to 2.3 eV too high. Nine of the alloy channels weren't compared, SiGe among them. The channel's gap, which the barrier for electrons subtracts, is unchecked, as are the density, the permittivity and the bonds.", "properties": {}}, "caveats": ["The potential feels no long-range field, and it sets where the ions near the interface end up, and so the interface's dipole. Melting eight pairs again in r²SCAN moved their mean barriers by up to 0.7 eV, and the standard errors leave that out.", "A stack has a gap if r²SCAN gives it over 0.3 eV at its one k-point. The others are averaged in, and the mean is unsound if they are the majority.", "By our own rule, a cell is partly crystallised if its cations' strongest Bragg peak is over half a perfect crystal's. Glassy ones have 0.15 to 0.4 of it, and some lie between.", "The hybrid's gaps of these glasses can miss those of real films by about 2 eV either way. Silica's is 9.9 eV against a measured 8.9 (Afanas'ev and Stesmans, 2000)."], "this_stack": {"electron_barrier_ev": 4.044, "hole_barrier_ev": 2.009, "r2scan_gap_at_one_k_point_ev": 0.252}, "mean_of_all_stacks": {"electron_barrier_ev": 3.582, "hole_barrier_ev": 2.473, "percent_with_a_gap": 60.0}, "partly_crystallised": false, "strongest_bragg_peak_of_the_cations": 0.203, "mean_atom_of_the_channel_faces": {"bonds_to_insulator_anions": 2.0, "bonds_to_insulator_cations": 0.125, "bonds_along_the_face": 0.125, "share_with_under_four_bonds": 0.062}, "largest_force_left_ev_angstrom": 0.49, "quench_ps": 13.8, "structure_from_learned_potential": {"lattice_angstrom": [[11.782, 0.0, 0.0], [0.0, 11.782, 0.0], [0.0, 0.0, 33.898]], "sites_fractional": [["Ga", 0.0067, 0.9938, 0.441], ["In", 0.2363, 0.2363, 0.4335], ["Ga", 0.0457, 0.4746, 0.44], ["In", 0.2813, 0.7903, 0.4311], ["Ga", 0.5302, 0.0243, 0.4242], ["In", 0.7397, 0.2585, 0.4404], ["Ga", 0.506, 0.521, 0.4282], ["In", 0.7839, 0.7646, 0.4255], ["As", 0.1354, 0.3744, 0.3862], ["As", 0.3834, 0.1262, 0.3908], ["As", 0.1143, 0.8785, 0.3916], ["As", 0.3929, 0.6478, 0.3878], ["As", 0.6144, 0.378, 0.3911], ["As", 0.882, 0.1274, 0.3962], ["As", 0.6253, 0.8755, 0.3894], ["As", 0.9124, 0.6123, 0.3954], ["Ga", 0.997, 0.2486, 0.3488], ["In", 0.2484, 0.9987, 0.346], ["Ga", 0.0037, 0.7474, 0.3478], ["In", 0.2615, 0.5128, 0.3458], ["Ga", 0.5035, 0.2548, 0.3464], ["In", 0.7594, 0.0111, 0.3469], ["Ga", 0.5071, 0.7583, 0.3438], ["In", 0.7572, 0.5028, 0.3492], ["As", 0.1151, 0.125, 0.3041], ["As", 0.385, 0.375, 0.3041], ["As", 0.1151, 0.625, 0.3041], ["As", 0.385, 0.875, 0.3041], ["As", 0.6151, 0.125, 0.3041], ["As", 0.885, 0.375, 0.3041], ["As", 0.6151, 0.625, 0.3041], ["As", 0.885, 0.875, 0.3041], ["Ga", 0.0, 0.0, 0.2607], ["In", 0.25, 0.25, 0.2607], ["Ga", 0.0, 0.5, 0.2607], ["In", 0.25, 0.75, 0.2607], ["Ga", 0.5, 0.0, 0.2607], ["In", 0.75, 0.25, 0.2607], ["Ga", 0.5, 0.5, 0.2607], ["In", 0.75, 0.75, 0.2607], ["As", 0.1151, 0.375, 0.2172], ["As", 0.385, 0.125, 0.2172], ["As", 0.1151, 0.875, 0.2172], ["As", 0.385, 0.625, 0.2172], ["As", 0.6151, 0.375, 0.2172], ["As", 0.885, 0.125, 0.2172], ["As", 0.6151, 0.875, 0.2172], ["As", 0.885, 0.625, 0.2172], ["Ga", 0.0, 0.25, 0.1738], ["In", 0.25, 0.0, 0.1738], ["Ga", 0.0, 0.75, 0.1738], ["In", 0.25, 0.5, 0.1738], ["Ga", 0.5, 0.25, 0.1738], ["In", 0.75, 0.0, 0.1738], ["Ga", 0.5, 0.75, 0.1738], ["In", 0.75, 0.5, 0.1738], ["As", 0.1151, 0.125, 0.1303], ["As", 0.385, 0.375, 0.1303], ["As", 0.1151, 0.625, 0.1303], ["As", 0.385, 0.875, 0.1303], ["As", 0.6151, 0.125, 0.1303], ["As", 0.885, 0.375, 0.1303], ["As", 0.6151, 0.625, 0.1303], ["As", 0.885, 0.875, 0.1303], ["Ga", 0.9921, 0.0075, 0.0849], ["In", 0.2457, 0.2506, 0.0865], ["Ga", 0.0075, 0.498, 0.0873], ["In", 0.2503, 0.7448, 0.0842], ["Ga", 0.4998, 0.9972, 0.0873], ["In", 0.7537, 0.2455, 0.0864], ["Ga", 0.5006, 0.4994, 0.0922], ["In", 0.7418, 0.7608, 0.0861], ["As", 0.1162, 0.3772, 0.0408], ["As", 0.3799, 0.1167, 0.0434], ["As", 0.1017, 0.8763, 0.0382], ["As", 0.3951, 0.6061, 0.0457], ["As", 0.6165, 0.3861, 0.0484], ["As", 0.8741, 0.1271, 0.0359], ["As", 0.6139, 0.89, 0.0386], ["As", 0.8898, 0.6339, 0.0454], ["Ga", 0.9736, 0.2837, 0.9979], ["In", 0.2238, 0.0158, 0.997], ["Ga", 0.947, 0.7837, 0.0], ["In", 0.2913, 0.4606, 0.9987], ["Ga", 0.509, 0.2518, 0.0102], ["In", 0.729, 0.0281, 0.9813], ["Ga", 0.5124, 0.7321, 0.0034], ["In", 0.75, 0.5129, 0.0056], ["O", 0.574, 0.6431, 0.5217], ["O", 0.7969, 0.5857, 0.845], ["N", 0.4547, 0.7366, 0.8986], ["Si", 0.1603, 0.8772, 0.808], ["N", 0.5652, 0.1637, 0.6502], ["Si", 0.7134, 0.5948, 0.8833], ["N", 0.8423, 0.7825, 0.8074], ["Si", 0.2073, 0.6072, 0.6934], ["O", 0.3389, 0.9923, 0.8729], ["N", 0.9446, 0.9692, 0.6611], ["O", 0.6654, 0.1017, 0.5376], ["Si", 0.4543, 0.3619, 0.7935], ["N", 0.5924, 0.0842, 0.7617], ["Si", 0.1082, 0.406, 0.5316], ["O", 0.8731, 0.1219, 0.5669], ["N", 0.2018, 0.5838, 0.6457], ["O", 0.5673, 0.2814, 0.8003], ["Si", 0.9596, 0.8852, 0.6257], ["O", 0.6114, 0.853, 0.9491], ["O", 0.4193, 0.7523, 0.555], ["Si", 0.7193, 0.7582, 0.9503], ["Si", 0.9366, 0.6289, 0.7282], ["Si", 0.2447, 0.5286, 0.9118], ["Si", 0.3074, 0.3625, 0.7151], ["O", 0.0675, 0.8604, 0.5983], ["O", 0.9377, 0.364, 0.4536], ["O", 0.6139, 0.1021, 0.4603], ["O", 0.4604, 0.9141, 0.8111], ["Si", 0.9621, 0.311, 0.7907], ["Si", 0.9181, 0.8957, 0.915], ["O", 0.9933, 0.5116, 0.62], ["O", 0.8019, 0.3327, 0.5528], ["O", 0.7114, 0.3665, 0.7098], ["O", 0.1975, 0.2238, 0.8406], ["Si", 0.2897, 0.6666, 0.8221], ["O", 0.1927, 0.4748, 0.9513], ["Si", 0.0501, 0.108, 0.9284], ["Si", 0.6463, 0.1068, 0.6849], ["Si", 0.0975, 0.1296, 0.8387], ["N", 0.0233, 0.6202, 0.8561], ["Si", 0.1112, 0.7309, 0.8791], ["O", 0.2638, 0.8934, 0.7759], ["Si", 0.2643, 0.3307, 0.8598], ["O", 0.005, 0.35, 0.6748], ["O", 0.3913, 0.3194, 0.6788], ["Si", 0.661, 0.2236, 0.932], ["O", 0.6438, 0.7976, 0.5695], ["Si", 0.4267, 0.7406, 0.7062], ["Si", 0.9408, 0.1206, 0.7642], ["O", 0.3179, 0.8919, 0.939], ["O", 0.9593, 0.4252, 0.9002], ["O", 0.6726, 0.869, 0.7628], ["O", 0.3809, 0.3315, 0.7542], ["O", 0.1315, 0.0014, 0.825], ["O", 0.4621, 0.1525, 0.5155], ["O", 0.4009, 0.4337, 0.6017], ["N", 0.8494, 0.7493, 0.7331], ["N", 0.8492, 0.8223, 0.9576], ["N", 0.0191, 0.2967, 0.5264], ["Si", 0.5757, 0.8139, 0.9023], ["N", 0.9614, 0.5966, 0.7789], ["Si", 0.5472, 0.7008, 0.5638], ["O", 0.6959, 0.1019, 0.839], ["Si", 0.0602, 0.2833, 0.7128], ["N", 0.2183, 0.6765, 0.9119], ["O", 0.2063, 0.8296, 0.54], ["N", 0.6955, 0.7276, 0.9014], ["O", 0.0369, 0.127, 0.8812], ["O", 0.8946, 0.5406, 0.6947], ["O", 0.37, 0.4763, 0.4532], ["O", 0.7243, 0.9801, 0.5998], ["O", 0.1125, 0.9671, 0.4813], ["Si", 0.0771, 0.7737, 0.5594], ["O", 0.8732, 0.187, 0.494], ["Si", 0.5127, 0.6186, 0.7741], ["Si", 0.5097, 0.2844, 0.6604], ["Si", 0.0906, 0.6645, 0.77], ["N", 0.5795, 0.4005, 0.6435], ["O", 0.8903, 0.8862, 0.4593], ["O", 0.9837, 0.3972, 0.8268], ["O", 0.6654, 0.5786, 0.6753], ["N", 0.0593, 0.81, 0.78], ["Si", 0.6926, 0.388, 0.5298], ["Si", 0.3925, 0.8545, 0.7765], ["Si", 0.4158, 0.2458, 0.9299], ["N", 0.1801, 0.4464, 0.8729], ["O", 0.5425, 0.2705, 0.9129], ["O", 0.1971, 0.2824, 0.7088], ["Si", 0.4542, 0.5928, 0.8825], ["O", 0.2075, 0.6156, 0.7876], ["O", 0.7718, 0.5264, 0.9209], ["Si", 0.725, 0.843, 0.6054], ["N", 0.7002, 0.0901, 0.9226], ["O", 0.3528, 0.454, 0.529], ["Si", 0.767, 0.0336, 0.5582], ["Si", 0.8732, 0.8322, 0.505], ["O", 0.5037, 0.4896, 0.7868], ["O", 0.8157, 0.9371, 0.884], ["N", 0.3676, 0.5796, 0.8456], ["O", 0.4063, 0.1064, 0.9349], ["N", 0.1857, 0.0665, 0.9382], ["Si", 0.5982, 0.6713, 0.6487], ["O", 0.7423, 0.5056, 0.5098], ["O", 0.7701, 0.7307, 0.4906], ["O", 0.1134, 0.6491, 0.5738], ["Si", 0.9327, 0.4565, 0.6584], ["Si", 0.9062, 0.6522, 0.8236], ["Si", 0.1242, 0.5505, 0.6087], ["Si", 0.3371, 0.7546, 0.9299], ["O", 0.8744, 0.4033, 0.9746], ["O", 0.5947, 0.4155, 0.5619], ["N", 0.7906, 0.1419, 0.6911], ["Si", 0.3303, 0.1774, 0.5254], ["N", 0.1708, 0.4353, 0.5751], ["O", 0.6246, 0.9725, 0.6939], ["O", 0.8068, 0.4219, 0.6425], ["Si", 0.3106, 0.3925, 0.5696], ["O", 0.0192, 0.2222, 0.9519], ["O", 0.6648, 0.666, 0.9821], ["O", 0.6308, 0.6044, 0.4494], ["O", 0.4043, 0.7152, 0.7897], ["Si", 0.5355, 0.4661, 0.6016], ["N", 0.842, 0.2418, 0.7675], ["Si", 0.6961, 0.4431, 0.6699], ["Si", 0.7417, 0.7536, 0.7715], ["N", 0.6172, 0.1703, 0.7319], ["O", 0.0317, 0.3586, 0.7524], ["N", 0.9029, 0.9861, 0.7496], ["Si", 0.3262, 0.7652, 0.5205], ["N", 0.4605, 0.8649, 0.733], ["N", 0.1481, 0.4699, 0.4887], ["Si", 0.0376, 0.4728, 0.8635], ["N", 0.0098, 0.176, 0.8031], ["O", 0.3836, 0.7151, 0.9727], ["Si", 0.5915, 0.1471, 0.8095], ["Si", 0.8892, 0.2352, 0.5407], ["O", 0.4828, 0.7322, 0.6631], ["N", 0.579, 0.9359, 0.8756], ["N", 0.3324, 0.8693, 0.4845], ["O", 0.6413, 0.6623, 0.7825], ["O", 0.4808, 0.1145, 0.8357], ["O", 0.7615, 0.3084, 0.9171], ["Si", 0.7503, 0.2415, 0.7288], ["O", 0.2929, 0.7169, 0.705], ["O", 0.4031, 0.31, 0.9732], ["O", 0.9562, 0.0105, 0.9402], ["Si", 0.6814, 0.6195, 0.4935], ["N", 0.0248, 0.8292, 0.8953], ["O", 0.6812, 0.78, 0.6439], ["O", 0.6377, 0.2123, 0.9802], ["Si", 0.2939, 0.5094, 0.4907], ["O", 0.3179, 0.2549, 0.5651], ["O", 0.5851, 0.5482, 0.8749], ["N", 0.2085, 0.7779, 0.8411], ["O", 0.2731, 0.25, 0.491], ["N", 0.9834, 0.7758, 0.5247], ["Si", 0.8483, 0.4108, 0.9267], ["O", 0.4887, 0.633, 0.728], ["O", 0.2677, 0.0543, 0.531], ["O", 0.8076, 0.9318, 0.5294], ["Si", 0.5854, 0.9465, 0.7388], ["Si", 0.3076, 0.0183, 0.9187], ["O", 0.2717, 0.4944, 0.7141], ["O", 0.3181, 0.2863, 0.901], ["Si", 0.4621, 0.9872, 0.8514], ["Si", 0.9868, 0.2545, 0.4772], ["N", 0.0067, 0.1495, 0.7185], ["O", 0.8605, 0.8119, 0.6047], ["N", 0.0833, 0.6448, 0.7197], ["Si", 0.9109, 0.0542, 0.6979], ["N", 0.561, 0.6103, 0.6032], ["N", 0.6462, 0.2975, 0.4944], ["Si", 0.5935, 0.1662, 0.5036], ["O", 0.0705, 0.1721, 0.4534], ["O", 0.386, 0.5186, 0.9172], ["Si", 0.2226, 0.9461, 0.5065], ["Si", 0.9225, 0.8474, 0.7669], ["O", 0.3697, 0.3522, 0.8302], ["Si", 0.7042, 0.0191, 0.8794], ["O", 0.2954, 0.6492, 0.4969]]}, "structure_after_r2scan": {"lattice_angstrom": [[11.782, 0.0, 0.0], [0.0, 11.782, 0.0], [0.0, 0.0, 33.898]], "sites_fractional": [["Ga", 0.0055, 0.9786, 0.4439], ["In", 0.2339, 0.2271, 0.4362], ["Ga", 0.0392, 0.4627, 0.4412], ["In", 0.3172, 0.8271, 0.4321], ["Ga", 0.4887, 0.982, 0.4286], ["In", 0.7174, 0.2292, 0.4397], ["Ga", 0.4921, 0.5148, 0.4271], ["In", 0.7756, 0.7565, 0.4256], ["As", 0.1327, 0.3655, 0.3874], ["As", 0.3861, 0.1291, 0.3908], ["As", 0.1206, 0.8728, 0.3943], ["As", 0.3822, 0.6474, 0.3892], ["As", 0.6104, 0.3731, 0.3918], ["As", 0.8765, 0.1168, 0.3964], ["As", 0.625, 0.871, 0.3879], ["As", 0.9125, 0.6081, 0.3969], ["Ga", 0.9928, 0.2445, 0.3501], ["In", 0.2478, 0.0008, 0.3485], ["Ga", 0.005, 0.7481, 0.35], ["In", 0.2575, 0.5081, 0.3476], ["Ga", 0.4984, 0.2533, 0.3472], ["In", 0.7541, 0.0041, 0.3469], ["Ga", 0.5043, 0.7519, 0.3455], ["In", 0.7553, 0.5004, 0.3512], ["As", 0.1151, 0.125, 0.3041], ["As", 0.385, 0.375, 0.3041], ["As", 0.1151, 0.625, 0.3041], ["As", 0.385, 0.875, 0.3041], ["As", 0.6151, 0.125, 0.3041], ["As", 0.885, 0.375, 0.3041], ["As", 0.6151, 0.625, 0.3041], ["As", 0.885, 0.875, 0.3041], ["Ga", 0.0, 0.0, 0.2607], ["In", 0.25, 0.25, 0.2607], ["Ga", 0.0, 0.5, 0.2607], ["In", 0.25, 0.75, 0.2607], ["Ga", 0.5, 0.0, 0.2607], ["In", 0.75, 0.25, 0.2607], ["Ga", 0.5, 0.5, 0.2607], ["In", 0.75, 0.75, 0.2607], ["As", 0.1151, 0.375, 0.2172], ["As", 0.385, 0.125, 0.2172], ["As", 0.1151, 0.875, 0.2172], ["As", 0.385, 0.625, 0.2172], ["As", 0.6151, 0.375, 0.2172], ["As", 0.885, 0.125, 0.2172], ["As", 0.6151, 0.875, 0.2172], ["As", 0.885, 0.625, 0.2172], ["Ga", 0.0, 0.25, 0.1738], ["In", 0.25, 0.0, 0.1738], ["Ga", 0.0, 0.75, 0.1738], ["In", 0.25, 0.5, 0.1738], ["Ga", 0.5, 0.25, 0.1738], ["In", 0.75, 0.0, 0.1738], ["Ga", 0.5, 0.75, 0.1738], ["In", 0.75, 0.5, 0.1738], ["As", 0.1151, 0.125, 0.1303], ["As", 0.385, 0.375, 0.1303], ["As", 0.1151, 0.625, 0.1303], ["As", 0.385, 0.875, 0.1303], ["As", 0.6151, 0.125, 0.1303], ["As", 0.885, 0.375, 0.1303], ["As", 0.6151, 0.625, 0.1303], ["As", 0.885, 0.875, 0.1303], ["Ga", 0.9943, 0.0053, 0.0851], ["In", 0.2442, 0.2529, 0.0846], ["Ga", 0.0129, 0.4928, 0.0865], ["In", 0.2527, 0.7411, 0.0841], ["Ga", 0.5016, 0.9963, 0.0873], ["In", 0.7556, 0.2429, 0.0863], ["Ga", 0.5027, 0.4969, 0.0919], ["In", 0.7439, 0.7584, 0.0858], ["As", 0.1275, 0.388, 0.0371], ["As", 0.3801, 0.1131, 0.0433], ["As", 0.1025, 0.8715, 0.0389], ["As", 0.3945, 0.6012, 0.0454], ["As", 0.6159, 0.3805, 0.0485], ["As", 0.8809, 0.1247, 0.0371], ["As", 0.6175, 0.8894, 0.0392], ["As", 0.8917, 0.6272, 0.046], ["Ga", 0.9835, 0.2815, 0.9988], ["In", 0.2306, 0.0038, 0.997], ["Ga", 0.949, 0.7769, 0.0009], ["In", 0.3164, 0.4688, 0.9878], ["Ga", 0.5119, 0.2432, 0.0098], ["In", 0.7474, 0.015, 0.983], ["Ga", 0.5141, 0.7309, 0.0048], ["In", 0.7518, 0.5039, 0.0065], ["O", 0.5641, 0.6329, 0.5232], ["O", 0.7982, 0.5702, 0.8473], ["N", 0.454, 0.7269, 0.8998], ["Si", 0.1611, 0.8557, 0.8101], ["N", 0.5625, 0.141, 0.6524], ["Si", 0.7148, 0.5832, 0.8849], ["N", 0.8459, 0.7632, 0.8092], ["Si", 0.2051, 0.5875, 0.693], ["O", 0.3406, 0.9722, 0.8739], ["N", 0.9394, 0.9452, 0.6642], ["O", 0.6446, 0.0799, 0.5379], ["Si", 0.4534, 0.3435, 0.7929], ["N", 0.592, 0.0626, 0.7648], ["Si", 0.1013, 0.3838, 0.5317], ["O", 0.8554, 0.1075, 0.5654], ["N", 0.1926, 0.5679, 0.6456], ["O", 0.5652, 0.265, 0.8026], ["Si", 0.9476, 0.8629, 0.6279], ["O", 0.6053, 0.8369, 0.9521], ["O", 0.4037, 0.7267, 0.5612], ["Si", 0.7169, 0.7473, 0.9529], ["Si", 0.9385, 0.6073, 0.7298], ["Si", 0.2561, 0.5157, 0.9045], ["Si", 0.3081, 0.3434, 0.7138], ["O", 0.0566, 0.8275, 0.6032], ["O", 0.9329, 0.3514, 0.4532], ["O", 0.5877, 0.074, 0.4599], ["O", 0.4693, 0.8923, 0.8146], ["Si", 0.9544, 0.2912, 0.7926], ["Si", 0.9174, 0.8836, 0.9177], ["O", 0.9874, 0.4872, 0.6216], ["O", 0.787, 0.3176, 0.5502], ["O", 0.7051, 0.3456, 0.7116], ["O", 0.1985, 0.1904, 0.8463], ["Si", 0.287, 0.6457, 0.8264], ["O", 0.2036, 0.455, 0.9446], ["Si", 0.0487, 0.0949, 0.93], ["Si", 0.6418, 0.0859, 0.6875], ["Si", 0.0914, 0.1063, 0.8407], ["N", 0.0223, 0.6037, 0.8586], ["Si", 0.1093, 0.7136, 0.8828], ["O", 0.2709, 0.8708, 0.781], ["Si", 0.2592, 0.3088, 0.8581], ["O", 0.0068, 0.3308, 0.6775], ["O", 0.3822, 0.2955, 0.676], ["Si", 0.6663, 0.2089, 0.9341], ["O", 0.625, 0.7866, 0.5728], ["Si", 0.4247, 0.7161, 0.7093], ["Si", 0.9381, 0.1009, 0.766], ["O", 0.3185, 0.8824, 0.9414], ["O", 0.96, 0.4135, 0.9028], ["O", 0.6754, 0.8499, 0.7658], ["O", 0.396, 0.3229, 0.7503], ["O", 0.1255, 0.9777, 0.8276], ["O", 0.4419, 0.1297, 0.5157], ["O", 0.3935, 0.4217, 0.6024], ["N", 0.8526, 0.7281, 0.7353], ["N", 0.8428, 0.8183, 0.9611], ["N", 0.0062, 0.2794, 0.5261], ["Si", 0.5757, 0.8025, 0.9045], ["N", 0.9643, 0.5768, 0.781], ["Si", 0.5353, 0.684, 0.5662], ["O", 0.6958, 0.0899, 0.8417], ["Si", 0.0592, 0.2637, 0.7155], ["N", 0.2177, 0.6637, 0.9153], ["O", 0.1902, 0.8077, 0.5457], ["N", 0.695, 0.7147, 0.9042], ["O", 0.0272, 0.1051, 0.8829], ["O", 0.8945, 0.5187, 0.6969], ["O", 0.3604, 0.4644, 0.4539], ["O", 0.7121, 0.9671, 0.6013], ["O", 0.1019, 0.9513, 0.4868], ["Si", 0.0627, 0.7499, 0.5621], ["O", 0.8608, 0.173, 0.4919], ["Si", 0.517, 0.5967, 0.7772], ["Si", 0.504, 0.2614, 0.6595], ["Si", 0.094, 0.6426, 0.7714], ["N", 0.5747, 0.3784, 0.6435], ["O", 0.8834, 0.8729, 0.4611], ["O", 0.9687, 0.3789, 0.8291], ["O", 0.6629, 0.5551, 0.6765], ["N", 0.0638, 0.7883, 0.7813], ["Si", 0.6749, 0.3677, 0.5274], ["Si", 0.3985, 0.8295, 0.7814], ["Si", 0.4207, 0.2345, 0.9284], ["N", 0.1734, 0.4216, 0.8704], ["O", 0.55, 0.2541, 0.9134], ["O", 0.197, 0.2624, 0.7139], ["Si", 0.4582, 0.5825, 0.8876], ["O", 0.2114, 0.5951, 0.7905], ["O", 0.7677, 0.5121, 0.923], ["Si", 0.711, 0.8302, 0.6071], ["N", 0.7062, 0.0754, 0.9256], ["O", 0.3446, 0.4279, 0.5287], ["Si", 0.7497, 0.0175, 0.5583], ["Si", 0.8609, 0.8172, 0.5062], ["O", 0.5002, 0.4743, 0.7952], ["O", 0.8185, 0.9246, 0.8859], ["N", 0.3442, 0.5575, 0.8588], ["O", 0.4048, 0.0964, 0.9341], ["N", 0.1856, 0.0556, 0.9387], ["Si", 0.5969, 0.6491, 0.6498], ["O", 0.7199, 0.4861, 0.5066], ["O", 0.7596, 0.7148, 0.4906], ["O", 0.0975, 0.6225, 0.5736], ["Si", 0.9299, 0.4336, 0.6605], ["Si", 0.9083, 0.6346, 0.825], ["Si", 0.1163, 0.5278, 0.6087], ["Si", 0.3345, 0.7442, 0.9313], ["O", 0.8766, 0.3948, 0.9765], ["O", 0.5822, 0.3959, 0.5614], ["N", 0.7869, 0.1193, 0.6942], ["Si", 0.3136, 0.1564, 0.5293], ["N", 0.1641, 0.4125, 0.5757], ["O", 0.6204, 0.9515, 0.6969], ["O", 0.8046, 0.3958, 0.6453], ["Si", 0.305, 0.3736, 0.5706], ["O", 0.0185, 0.2089, 0.9537], ["O", 0.6666, 0.6566, 0.9856], ["O", 0.6132, 0.6004, 0.4492], ["O", 0.4101, 0.6895, 0.7987], ["Si", 0.5294, 0.4473, 0.6019], ["N", 0.8368, 0.2207, 0.7697], ["Si", 0.691, 0.4188, 0.6708], ["Si", 0.7456, 0.7349, 0.7729], ["N", 0.6087, 0.1534, 0.7339], ["O", 0.028, 0.3382, 0.7553], ["N", 0.9051, 0.9654, 0.752], ["Si", 0.3121, 0.7442, 0.526], ["N", 0.4638, 0.8357, 0.7377], ["N", 0.1401, 0.4524, 0.4896], ["Si", 0.0336, 0.454, 0.8639], ["N", 0.0059, 0.1571, 0.8055], ["O", 0.3856, 0.7064, 0.974], ["Si", 0.5914, 0.1302, 0.8107], ["Si", 0.8747, 0.2197, 0.5388], ["O", 0.4822, 0.7052, 0.6669], ["N", 0.5814, 0.9252, 0.8791], ["N", 0.3221, 0.8535, 0.4943], ["O", 0.6456, 0.6411, 0.7833], ["O", 0.481, 0.0985, 0.8377], ["O", 0.7671, 0.2931, 0.9195], ["Si", 0.7439, 0.2202, 0.7308], ["O", 0.2907, 0.6958, 0.707], ["O", 0.4086, 0.299, 0.9718], ["O", 0.9567, 0.9969, 0.9442], ["Si", 0.6667, 0.607, 0.4931], ["N", 0.0245, 0.8104, 0.9015], ["O", 0.6748, 0.7618, 0.6459], ["O", 0.6432, 0.2044, 0.9822], ["Si", 0.285, 0.4933, 0.4922], ["O", 0.315, 0.2357, 0.5687], ["O", 0.585, 0.5411, 0.8747], ["N", 0.2069, 0.758, 0.8444], ["O", 0.249, 0.2287, 0.4959], ["N", 0.9675, 0.7606, 0.5282], ["Si", 0.8489, 0.3987, 0.9285], ["O", 0.4802, 0.6065, 0.7325], ["O", 0.2484, 0.0368, 0.5388], ["O", 0.7907, 0.9147, 0.5301], ["Si", 0.5858, 0.9262, 0.7421], ["Si", 0.307, 0.0061, 0.9187], ["O", 0.2704, 0.4743, 0.7127], ["O", 0.3313, 0.2854, 0.8984], ["Si", 0.4653, 0.9716, 0.8532], ["Si", 0.977, 0.2398, 0.4762], ["N", 0.0038, 0.1305, 0.7206], ["O", 0.8461, 0.7984, 0.6054], ["N", 0.0847, 0.6216, 0.7216], ["Si", 0.9078, 0.035, 0.6995], ["N", 0.5597, 0.5905, 0.6044], ["N", 0.6276, 0.2722, 0.4937], ["Si", 0.5727, 0.1403, 0.5026], ["O", 0.0623, 0.1566, 0.4531], ["O", 0.3997, 0.5119, 0.9247], ["Si", 0.2097, 0.927, 0.5132], ["Si", 0.9267, 0.8275, 0.7683], ["O", 0.3533, 0.3303, 0.8244], ["Si", 0.7068, 0.0074, 0.8816], ["O", 0.2858, 0.6284, 0.5028]]}, "definitions": "The barrier for holes is the channel's valence edge less the insulator's, and that for electrons is the insulator's conduction edge less the channel's. By our own rule, the glass's valence edge passes over one filled level for every 20 anions, which in oxides usually puts it 0.2 to 0.7 eV under the highest, and with nitrogen can put it further. Its conduction edge passes over up to as many empty levels that are spread over fewer than ten atoms.", "run_times": ["r²SCAN and HSE06 on the channel's crystal in our DFT code (8 atoms): 279 s on 16 vCPUs (AMD EPYC).", "melt, quench and vibrations of the glass with PET-MAD, 6 runs (118 atoms): 2,823 to 2,901 s each on 4 vCPUs (AMD EPYC).", "r²SCAN relaxation of the glass in our DFT code, 6 runs (118 atoms): 81 to 374 s each on 16 vCPUs (AMD EPYC, Intel Xeon).", "levels of the glass in our DFT code, once with HSE06 and twice with dielectric-dependent PBE0, 6 runs (118 atoms): 159 to 203 s each on 16 vCPUs (AMD EPYC).", "melt and quench of the insulator on the channel with PET-MAD, 10 runs (268 atoms): 665 to 4,477 s each on 16 vCPUs (AMD EPYC, Intel Xeon).", "r²SCAN relaxation of the stack in our DFT code, 10 runs (268 atoms): 229 to 863 s each on 16 vCPUs (AMD EPYC, Intel Xeon)."]}